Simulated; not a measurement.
{"formula": "MgAg2ZnAl", "space_group": "P3m1", "property": "plasma frequency and Fermi velocity", "method": {"name": "r²SCAN", "program": "The DFT code and BoltzTraP2 26.3.1", "known_error": "In our tests on 28 metals, its plasma frequencies missed the measured ones by 13% in the median and were mostly too high, most of all in the magnets Fe and FeSn, at 1.7 and 2.6 times the measured."}, "notes": ["BoltzTraP2 interpolated the bands from 238 irreducible k-points. The sums over the Fermi surface are at 300 K, without spin–orbit coupling. The plasma frequency is Drude's, unscreened. All electrons are taken to have one mean free path λ, which isn't calculated. Correlations that make electrons heavier are left out."], "structure": {"cell": {"a": 4.48, "c": 5.236}, "sites": [["Mg", "1a", 0, 0, 0], ["Ag", "1b", "1/3", "2/3", 0.1664], ["Ag", "1c", "2/3", "1/3", 0.8648], ["Zn", "1b", "1/3", "2/3", 0.6543], ["Al", "1c", "2/3", "1/3", 0.3773]], "relaxed_in": "r²SCAN", "starting_structure": "a calculated one from the Alexandria database"}, "values": {"plasma_frequency_eV": 6.69, "rms_fermi_velocity_1e5_m_per_s": 11.2, "resistivity_times_mean_free_path_1e-16_ohm_m2": 12.5, "lowest_plasma_frequency_eV": 6.67, "highest_plasma_frequency_eV": 6.73, "resistivity_times_mean_free_path_along_best_axis_1e-16_ohm_m2": 12.1, "resistivity_times_mean_free_path_along_worst_axis_1e-16_ohm_m2": 12.8}, "ground_state": {"method": "r²SCAN", "program": "dft", "energy_above_hull_meV_per_atom": 71, "magnetic_order": "none"}, "notes_on_the_results": {"notes": ["The plasma frequency is 6.67 eV in the ab plane and 6.73 along c, with a root mean square of 6.69. On their own k-mesh, these sums have 0.25 states per eV and atom at the Fermi level.", "The resistivity times λ is 12.8 × 10⁻¹⁶ Ω m² in the ab plane and 12.1 along c, with a harmonic mean of 12.5."]}, "run_times": {"this_property": ["r²SCAN single point with band energies, 3 runs (5 atoms, 486 k-points): from 14 s (bands at 101 k-points) to 35 s (bands at 320 k-points) on 4 vCPUs (AMD EPYC), summing to 69 s.", "BoltzTraP2, band interpolation and Boltzmann transport, 2 runs (5 atoms, 4 bands): 9 s (101 irreducible k-points) and 9 s (238 irreducible k-points) on 4 vCPUs (Intel Xeon).", "Together these used 5.8 vCPU-minutes."]}}